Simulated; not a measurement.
{"formula": "Mg3IrPd2Sn3", "space_group": "P-62m", "property": "Mössbauer parameters", "of": {"nucleus": "119Sn"}, "method": {"name": "r²SCAN", "program": "dft", "known_error": "In our tests its isomer shifts missed 27 measured ones by 0.12 mm/s on average, and its splittings were typically a quarter off, and too large for tin(II)."}, "notes": ["The parameters are for atoms at rest. Velocities are for the γ ray of 23.87 keV. The splitting has the sign of eQVzz, for the excited level's tabulated quadrupole moment Q of −132 mb (Stone, IAEA, INDC(NDS)-0833, 2021).", "The isomer shift is against CaSnO₃ or SnO₂, from the density at the nucleus by a straight line that is fitted to the measured shifts of 27 sites. How well it ranks similar crystals hasn't been tested.", "Spin–orbit coupling is left out, which can move the gradients at and beside Ir and Sn. In our tests it moved some heavy elements' by next to nothing, and Bi's in Bi₂Se₃ by over half.", "Where the asymmetry is near 1, the signs and Vzz's axis say little."], "structure": {"cell": {"a": 7.598, "c": 3.319}, "sites": [["Mg", "3f", 0.2757, 0, 0], ["Ir", "1b", 0, 0, 0.5], ["Pd", "2c", "1/3", "2/3", 0], ["Sn", "3g", 0.6291, 0, 0.5]], "relaxed_in": "r²SCAN", "starting_structure": "a calculated one from the Alexandria database"}, "values": {"sites": {"Sn": {"isomer_shift_mm_per_s": 1.99, "quadrupole_splitting_mm_per_s": 1.2, "Vzz_1e21_V_per_m2": -12.7, "asymmetry": 0.93, "Vzz_axis": "at right angles to c (towards a neighbouring Ir)"}}}, "ground_state": {"method": "r²SCAN", "program": "dft", "energy_above_hull_meV_per_atom": 99, "magnetic_order": "none"}, "notes_on_the_results": {"notes": ["By Löwdin's projections, Sn's valence shell holds 1.60 s and 3.17 p electrons, of which the p orbital along the axis of Vzz holds 1.18 electrons, and the two across it 0.99 each on average. These counts move charge from anions to cations, so they compare only between sites with like neighbours, and to about 0.03 electron. In our tests an imbalance of under 0.2 electron followed the gradient poorly. In a few test crystals an s electron was worth about +3.6 mm/s of shift, and a p electron −0.4."]}, "run_times": {"this_property": ["r²SCAN single point with electric field gradients (9 atoms, 3,025 k-points): 18 s on 16 vCPUs (AMD EPYC).", "r²SCAN single point with electric field gradients (9 atoms, 1,539 k-points): 55 s on 4 vCPUs (Intel Xeon).", "r²SCAN single point (9 atoms, 735 k-points): 50 s on 4 vCPUs (Intel Xeon).", "Together these used 12 vCPU-minutes."]}}